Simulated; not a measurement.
{"formula": "Hf2B3", "space_group": "Cmcm", "property": "Bader charges", "method": {"name": "r²SCAN, with Bader's analysis of the density", "program": "our DFT code", "known_error": "In our tests on over 100 crystals, our DFT code's and VASP's mean charges of an element differed by 0.01 e in the median, and by about 0.3 e at most, in perchlorates, where our DFT code's match a calculation with all the electrons."}, "notes": ["Sites are numbered by element in the order of the structure's list, and are given only where an element's atoms differ by 0.05 e or more.", "A Bader charge is not an oxidation state: in a salt it's usually smaller, and in an alloy it also counts how the atoms share the space.", "Our own script averages the atoms' charges, and gives any maximum of the density on a bond between two like atoms of a non-metal or metalloid to those atoms.", "Electrons between the atoms, as in an electride, count as an atom's unless the density has a maximum there.", "The values leave out spin–orbit coupling."], "values": {"mean_charges_e": {"Hf": 1.49, "B": -0.99}, "charges_of_unlike_sites_e": {"Hf1": 1.71, "Hf2": 1.26, "B1": -0.89, "B2": -0.87, "B3": -1.21}, "mean_basin_volumes_Å3": {"Hf": 12.7, "B": 10.0}}, "structure": {"cell": {"a": 3.479, "b": 20.104, "c": 3.168}, "sites": [["Hf", "4c", 0, 0.0678, 0.25], ["Hf", "4c", 0, 0.7976, 0.25], ["B", "4c", 0, 0.3868, 0.25], ["B", "4c", 0, 0.4774, 0.25], ["B", "4c", 0, 0.6601, 0.25]], "relaxed_in": "r²SCAN", "starting_structure": "a calculated one, made by putting other elements into a structure from the Materials Project or the Crystallography Open Database and relaxing it with the learned potential PET-OMat"}, "ground_state": {"method": "r²SCAN", "program": "our DFT code", "energy_above_hull_meV_per_atom": 7, "magnetic_order": "none"}, "run_times": {"this_property": ["Our DFT code, r²SCAN single point with Bader charges (10 atoms, 832 k-points): 34 s on 4 vCPUs (AMD EPYC)."]}}